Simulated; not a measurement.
{"material": "amorphous SiO₂/largely crystalline HfO₂ with an oxide layer of 75% B and 25% Nb", "family": "dipole layers between amorphous silica and largely crystalline hafnia", "design": {"dopant": "Nb", "codopant": "B", "share": 75}, "added_cations_1e14_per_cm2": {"B": 5.44, "Nb": 1.81}, "method": "Learned potentials made this structure. NEP89 quenched the two films, and PET-MAD relaxed them, and then, with every mass set to 25 u, melted the middle of the stack at 5000 K, held it at 3200 K for 4.5 ps, cooled it to 1400 K in 9 ps and then to 100 K, and relaxed it. r²SCAN at 500 eV (PAW, Γ point, dipole correction) then relaxed it for up to 12 steps, towards 0.12 eV/Å. Atoms tagged 0 stayed where the potentials put them, and those tagged 2 moved as one body. The undoped stacks' and crystalline oxides' values were calculated beforehand in the DFT code, with the same PAW files. A threshold shift is the vacuum step of a blank, which is the same stack with a layer of HfO₂, less this stack's.", "check_against_measurements": "This method missed its check: for six elements, differences between mean shifts were 0.32 V off, where 0.25 was allowed and predicting no change gives 0.44. That supports a large change's direction, and not its size. The other quantities are unchecked. No measured shift was compared for B. No measured shift was compared for Nb.", "limits": "There is no silicon channel, gate metal or fixed charge, and the layer was put at the interface by hand. The potentials have no explicit long-range electrostatics. PET-MAD's energies favour large dipoles more than r²SCAN's do, so it probably exaggerates differences between layers. The slab's free faces can set its gap. The melt's height is fixed by an assumed volume for each oxide, which the added thickness mostly repeats.", "note": "This is one small glass. Its step scatters from glass to glass by 0.6 to 1.2 V, depending on the layer, so only the mean of many is a prediction. A state's shares are as the DFT code divides it among the atoms, and another division would give other shares.", "zero_of_the_shifts": "The blank only adds HfO₂ to HfO₂, which should shift nothing, yet its vacuum step lies 0.26 ± 0.05 V from that of the stack with no layer, for an unknown cause. So the zero of these shifts is unsure by about that much, and those from the blank were mostly more negative than the measured ones. This layer's mean shift is negative from the blank and positive from the stack with no layer, so the calculation doesn't show which way it moves a threshold.", "threshold_shift_of_all_cells_V": {"mean": -0.099, "standard_error": 0.079, "cells": 126, "mean_from_the_stack_with_no_layer": 0.168}, "r2SCAN": {"vacuum_step_hafnia_less_silica_eV": -1.938, "slab_gap_eV": 3.506, "highest_filled_state_shares": {"O": 0.94, "Si": 0.0, "Hf": 0.05, "B": 0.01, "Nb": 0.0}, "lowest_empty_state_shares": {"O": 0.33, "Si": 0.0, "Hf": 0.08, "B": 0.0, "Nb": 0.59}, "threshold_shift_V": -0.448, "largest_force_left_eV_per_angstrom": 0.084, "dopants": {"B": {"effective_coordination_number": 2.99, "oxygen_bond_angstrom": 1.372, "share_of_its_oxygens_on_Si": 0.56, "share_of_its_oxygens_on_Hf": 0.19}, "Nb": {"effective_coordination_number": 5.19, "oxygen_bond_angstrom": 1.952, "share_of_its_oxygens_on_Si": 0.0, "share_of_its_oxygens_on_Hf": 0.82}}, "Si_O_Si_bridges": 42, "oxygens_on_one_Si": 12, "O_O_bonds": 0}, "structure_from_the_learned_potentials": {"cell_angstrom": [10.5, 10.5, 29.0], "elements": "O Si Si Si O O O Si O O O Si Si O Si O Si Si Si O Si O O Si O O O Si Si O O O O O Si O O Si O O Si O O O O Si O O Si O O O O Si O Si O O O Si Si O O Si O O O O O O O O Hf O O Hf O O O O Hf O O Hf Hf O Hf O O O Hf O Hf O O O O O Hf O Hf O O O Hf O O Hf O O Hf Hf O O Hf O O O O Hf Hf O O O O Hf O Hf O O Hf O O O Hf O O O Hf O Hf O O Hf B O O B O B O O O O O O B O B O O O Nb B O Nb", "tags": "1110001111100100011011100101100111000101100000110010101100000111001000012121221112122112221111122121211122121111212222112211112222121122222211211111111111111111111111", "positions_angstrom": [[1.701, 4.728, 11.425], [3.286, 4.308, 11.33], [6.736, 6.891, 9.098], [1.159, 3.825, 5.993], [6.919, 7.622, 6.009], [6.469, 1.469, 6.23], [9.906, 4.33, 9.95], [8.304, 4.478, 10.297], [7.075, 6.7, 18.075], [7.806, 0.434, 11.157], [4.454, 7.917, 12.7], [8.874, 3.632, 6.319], [10.361, 4.846, 8.494], [6.781, 9.632, 13.149], [3.841, 4.795, 5.797], [1.033, 4.197, 7.58], [7.846, 0.888, 6.908], [8.262, 1.352, 9.914], [4.209, 9.543, 10.12], [4.77, 3.497, 5.398], [8.765, 6.868, 11.928], [7.624, 8.918, 15.274], [9.856, 1.169, 9.834], [8.081, 8.376, 6.893], [1.217, 0.791, 8.23], [10.296, 6.735, 11.393], [1.856, 8.238, 7.411], [4.44, 10.244, 16.109], [0.428, 0.03, 9.422], [8.982, 2.022, 6.612], [10.392, 9.069, 8.863], [3.551, 3.151, 12.4], [3.675, 7.99, 10.27], [7.576, 5.531, 9.289], [2.26, 1.358, 7.127], [3.602, 4.779, 7.396], [3.718, 9.927, 8.62], [7.083, 9.554, 11.566], [2.317, 4.683, 5.205], [7.802, 2.914, 10.218], [0.91, 5.9, 12.241], [7.567, 8.204, 8.452], [1.594, 2.268, 5.978], [10.159, 4.002, 5.367], [4.715, 6.122, 5.475], [6.066, 3.047, 6.281], [4.198, 5.592, 11.623], [5.779, 9.593, 10.558], [0.318, 7.854, 7.886], [0.245, 6.421, 8.66], [1.15, 10.187, 10.836], [8.157, 9.908, 6.352], [6.018, 7.037, 10.546], [4.162, 3.597, 8.339], [8.073, 8.236, 11.369], [4.586, 7.094, 11.291], [7.372, 3.883, 5.757], [3.384, 2.216, 7.94], [7.768, 0.681, 8.493], [3.17, 9.232, 7.244], [5.41, 7.195, 6.485], [3.804, 3.838, 9.872], [8.139, 5.346, 11.681], [2.928, 8.079, 13.326], [5.585, 6.609, 8.0], [2.811, 0.039, 6.351], [3.457, 0.013, 11.167], [9.612, 7.793, 6.766], [8.996, 4.578, 7.641], [4.389, 8.449, 6.553], [5.712, 3.369, 7.853], [2.966, 7.774, 14.884], [4.288, 0.037, 23.367], [1.897, 5.404, 19.945], [5.76, 0.038, 21.982], [3.344, 0.115, 19.644], [2.996, 8.795, 23.739], [8.281, 7.037, 21.787], [4.707, 8.731, 16.665], [6.695, 0.083, 18.304], [0.908, 1.754, 18.047], [8.284, 3.538, 21.788], [9.49, 6.258, 15.619], [4.288, 3.538, 23.369], [6.872, 5.291, 22.273], [4.386, 0.642, 17.481], [0.681, 5.118, 18.278], [5.756, 7.039, 21.979], [0.189, 1.787, 23.79], [0.189, 8.789, 23.792], [5.832, 1.976, 18.076], [2.24, 7.618, 18.027], [8.456, 3.674, 19.641], [4.539, 1.746, 19.798], [4.457, 5.343, 20.075], [3.035, 0.039, 21.781], [5.436, 8.787, 23.795], [1.93, 8.794, 20.189], [9.54, 3.538, 23.37], [5.737, 10.428, 15.109], [1.622, 5.292, 22.268], [9.636, 5.346, 19.814], [10.0, 3.318, 18.33], [3.052, 0.092, 15.38], [1.626, 1.79, 22.266], [0.504, 7.041, 21.977], [7.086, 8.649, 20.146], [6.876, 1.788, 22.275], [7.116, 3.738, 18.158], [7.558, 1.809, 20.016], [6.034, 8.567, 18.243], [8.585, 7.088, 19.59], [5.76, 3.539, 21.982], [9.725, 8.747, 20.012], [1.624, 8.79, 22.265], [0.509, 0.04, 21.976], [0.187, 5.289, 23.792], [5.434, 5.289, 23.795], [9.942, 0.408, 18.592], [3.259, 3.507, 19.74], [9.538, 7.039, 23.369], [8.286, 0.032, 21.789], [7.092, 5.278, 20.145], [8.23, 8.754, 17.939], [1.785, 5.539, 16.654], [8.301, 10.356, 19.597], [3.033, 3.54, 21.785], [9.543, 0.036, 23.368], [8.247, 5.291, 23.743], [8.249, 1.79, 23.744], [0.621, 8.925, 18.51], [2.993, 5.294, 23.738], [1.913, 1.781, 20.1], [4.669, 3.666, 18.356], [6.874, 8.788, 22.272], [3.029, 7.048, 21.783], [0.508, 3.541, 21.977], [2.997, 1.791, 23.738], [4.285, 7.04, 23.368], [5.437, 1.788, 23.795], [3.28, 7.174, 19.718], [1.959, 10.462, 18.215], [8.247, 8.788, 23.745], [3.328, 6.69, 16.468], [2.241, 10.074, 11.637], [2.015, 3.47, 18.196], [10.463, 9.024, 16.374], [4.905, 3.894, 15.742], [4.64, 6.826, 18.182], [6.705, 9.65, 14.512], [5.518, 2.772, 16.201], [1.304, 1.575, 16.133], [10.088, 7.034, 18.048], [4.493, 8.921, 19.609], [0.145, 5.42, 13.632], [8.838, 6.999, 13.548], [9.679, 6.167, 14.269], [2.19, 9.455, 12.856], [2.322, 1.27, 15.289], [4.911, 5.158, 16.382], [2.061, 6.914, 12.647], [2.636, 2.106, 14.257], [8.994, 8.029, 16.329], [3.491, 3.03, 13.77], [4.218, 3.896, 14.534], [5.756, 5.225, 18.604]]}, "structure_after_r2SCAN": {"cell_angstrom": [10.5, 10.5, 29.0], "elements": "O Si Si Si O O O Si O O O Si Si O Si O Si Si Si O Si O O Si O O O Si Si O O O O O Si O O Si O O Si O O O O Si O O Si O O O O Si O Si O O O Si Si O O Si O O O O O O O O Hf O O Hf O O O O Hf O O Hf Hf O Hf O O O Hf O Hf O O O O O Hf O Hf O O O Hf O O Hf O O Hf Hf O O Hf O O O O Hf Hf O O O O Hf O Hf O O Hf O O O Hf O O O Hf O Hf O O Hf B O O B O B O O O O O O B O B O O O Nb B O Nb", "tags": "1110001111100100011011100101100111000101100000110010101100000111001000012121221112122112221111122121211122121111212222112211112222121122222211211111111111111111111111", "positions_angstrom": [[1.739, 4.779, 11.445], [3.318, 4.35, 11.328], [6.743, 6.893, 9.088], [1.159, 3.825, 5.993], [6.919, 7.622, 6.009], [6.469, 1.469, 6.23], [9.92, 4.331, 9.952], [8.317, 4.48, 10.294], [7.248, 6.84, 18.055], [7.826, 0.444, 11.154], [4.494, 7.967, 12.689], [8.874, 3.632, 6.319], [10.361, 4.846, 8.494], [6.806, 9.666, 13.149], [3.841, 4.795, 5.797], [1.033, 4.197, 7.58], [7.846, 0.888, 6.908], [8.273, 1.357, 9.905], [4.228, 9.574, 10.115], [4.77, 3.497, 5.398], [8.775, 6.864, 11.94], [7.771, 9.043, 15.256], [9.864, 1.171, 9.829], [8.081, 8.376, 6.893], [1.217, 0.791, 8.23], [10.31, 6.758, 11.41], [1.856, 8.238, 7.411], [4.582, 10.358, 16.091], [0.433, 0.029, 9.419], [8.982, 2.022, 6.612], [10.392, 9.069, 8.863], [3.639, 3.237, 12.428], [3.682, 8.029, 10.279], [7.594, 5.543, 9.292], [2.26, 1.358, 7.127], [3.602, 4.779, 7.396], [3.718, 9.927, 8.62], [7.105, 9.567, 11.568], [2.317, 4.683, 5.205], [7.815, 2.92, 10.202], [0.955, 5.96, 12.251], [7.567, 8.204, 8.452], [1.594, 2.268, 5.978], [10.159, 4.002, 5.367], [4.715, 6.122, 5.475], [6.066, 3.047, 6.281], [4.213, 5.641, 11.615], [5.796, 9.604, 10.562], [0.318, 7.854, 7.886], [0.245, 6.421, 8.66], [1.172, 10.2, 10.827], [8.157, 9.908, 6.352], [6.032, 7.051, 10.534], [4.162, 3.597, 8.339], [8.079, 8.235, 11.39], [4.609, 7.138, 11.283], [7.372, 3.883, 5.757], [3.384, 2.216, 7.94], [7.768, 0.681, 8.493], [3.17, 9.232, 7.244], [5.41, 7.195, 6.485], [3.815, 3.846, 9.877], [8.159, 5.346, 11.68], [2.973, 8.159, 13.312], [5.585, 6.609, 8.0], [2.811, 0.039, 6.351], [3.48, 0.073, 11.132], [9.612, 7.793, 6.766], [8.996, 4.578, 7.641], [4.389, 8.449, 6.553], [5.712, 3.369, 7.853], [3.042, 7.867, 14.873], [4.484, 0.174, 23.353], [2.077, 5.538, 19.928], [5.957, 0.175, 21.968], [3.514, 0.248, 19.635], [3.192, 8.931, 23.725], [8.477, 7.173, 21.774], [4.848, 8.844, 16.643], [6.863, 0.223, 18.284], [1.064, 1.871, 18.033], [8.48, 3.674, 21.775], [9.64, 6.386, 15.639], [4.485, 3.674, 23.356], [7.069, 5.427, 22.259], [4.541, 0.774, 17.45], [0.846, 5.236, 18.273], [5.952, 7.175, 21.966], [0.386, 1.924, 23.776], [0.385, 8.925, 23.778], [5.98, 2.112, 18.02], [2.416, 7.766, 18.015], [8.62, 3.802, 19.615], [4.71, 1.88, 19.771], [4.642, 5.473, 20.06], [3.231, 0.175, 21.767], [5.632, 8.923, 23.781], [2.105, 8.928, 20.179], [9.737, 3.674, 23.356], [5.891, 10.556, 15.123], [1.818, 5.429, 22.254], [9.805, 5.473, 19.792], [10.158, 3.439, 18.32], [3.181, 0.174, 15.376], [1.822, 1.926, 22.252], [0.701, 7.177, 21.963], [7.258, 8.782, 20.123], [7.072, 1.924, 22.261], [7.281, 3.876, 18.138], [7.74, 1.944, 20.012], [6.204, 8.717, 18.225], [8.763, 7.226, 19.574], [5.957, 3.675, 21.969], [9.895, 8.883, 19.998], [1.821, 8.927, 22.251], [0.706, 0.176, 21.962], [0.383, 5.426, 23.778], [5.63, 5.426, 23.782], [10.107, 0.533, 18.576], [3.429, 3.631, 19.72], [9.734, 7.175, 23.355], [8.483, 0.168, 21.775], [7.26, 5.412, 20.122], [8.399, 8.9, 17.927], [1.984, 5.664, 16.676], [8.472, 10.494, 19.577], [3.229, 3.677, 21.771], [9.739, 0.172, 23.355], [8.443, 5.427, 23.729], [8.446, 1.927, 23.73], [0.791, 9.056, 18.497], [3.189, 5.43, 23.725], [2.086, 1.911, 20.092], [4.828, 3.798, 18.331], [7.07, 8.925, 22.259], [3.225, 7.184, 21.769], [0.704, 3.677, 21.963], [3.193, 1.927, 23.724], [4.482, 7.176, 23.354], [5.633, 1.924, 23.781], [3.449, 7.313, 19.703], [2.131, 10.596, 18.212], [8.443, 8.924, 23.732], [3.497, 6.832, 16.458], [2.272, 10.13, 11.617], [2.172, 3.587, 18.19], [10.609, 9.167, 16.364], [5.08, 4.058, 15.724], [4.813, 6.969, 18.185], [6.822, 9.745, 14.508], [5.689, 2.926, 16.165], [1.425, 1.659, 16.126], [10.258, 7.176, 18.041], [4.664, 9.063, 19.586], [0.22, 5.484, 13.653], [8.838, 6.974, 13.562], [9.749, 6.227, 14.286], [2.25, 9.545, 12.857], [2.469, 1.366, 15.31], [5.114, 5.307, 16.387], [2.082, 7.013, 12.631], [2.838, 2.246, 14.349], [9.146, 8.171, 16.32], [3.645, 3.17, 13.799], [4.371, 4.073, 14.528], [5.925, 5.362, 18.583]]}, "run_times": ["melt and quench of 2 cells with the learned potential PET-MAD, 64 runs (166 atoms): 2,622 to 7,358 s each on 4 vCPUs (AMD EPYC, Intel Xeon).", "r²SCAN relaxation, 128 runs (166 atoms): 108 to 1,376 s each on 16 vCPUs (AMD EPYC, Intel Xeon).", "HSE06 single point, 4 runs (166 atoms): 600 to 848 s each on 16 vCPUs (AMD EPYC, Intel Xeon)."]}